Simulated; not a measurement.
{"formula": "NbO2", "space_group": "I4_1/a", "property": "Raman spectrum", "method": {"name": "harmonic modes at Γ, from force constants, Born charges and Raman tensors by perturbation theory in r²SCAN, with Placzek's formula for a powder's areas at 532 nm and 300 K, off resonance", "program": "The DFT code, with our own scripts for the modes, their symmetries and their areas", "known_error": "In our tests on 40 insulators, half of 110 measured Raman lines were met within 1.4%, and nine in ten within 7%; the line of largest area was the one that is measured strongest in 8 of 10 crystals (whose spectra we took from memory), and no efficiency was set against a measured one."}, "notes": ["Strongest means of largest area. Widths aren't calculated, and a narrow line may stand taller."], "caution": "Some of these results are doubtful; see the notes after them.", "structure": {"origin_choice": 2, "cell": {"a": 13.728, "c": 5.99}, "sites": [["Nb", "16f", 0.1139, 0.1244, 0.4736], ["Nb", "16f", 0.1251, 0.3845, 0.2206], ["O", "16f", 0.0127, 0.3742, 0.9897], ["O", "16f", 0.0259, 0.3757, 0.5032], ["O", "16f", 0.1251, 0.0129, 0.2572], ["O", "16f", 0.125, 0.0238, 0.7486]], "relaxed_in": "r²SCAN", "starting_structure": "a measured one from the Crystallography Open Database"}, "values": {"lines_allowed_by_symmetry": 54, "strongest_line_cm-1": 777, "strongest_line_percent_of_area": 15, "strongest_line_efficiency_1e-9_per_cm_per_sr": 40000, "total_efficiency_1e-9_per_cm_per_sr": 260000, "lines": [{"frequency_cm-1": 72, "symmetry": "Ag", "area_percent_of_strongest": 1, "kinetic_energy_and_motion": "Nb 88%"}, {"frequency_cm-1": 117, "symmetry": "Eg", "area_percent_of_strongest": 79, "kinetic_energy_and_motion": "Nb 59%, O 41%"}, {"frequency_cm-1": 172, "symmetry": "Bg", "area_percent_of_strongest": 80, "kinetic_energy_and_motion": "Nb 97%"}, {"frequency_cm-1": 176, "symmetry": "Ag", "area_percent_of_strongest": 39, "kinetic_energy_and_motion": "Nb 93%"}, {"frequency_cm-1": 327, "symmetry": "Bg", "area_percent_of_strongest": 63, "kinetic_energy_and_motion": "Nb 89%"}, {"frequency_cm-1": 355, "symmetry": "Ag", "area_percent_of_strongest": 74, "kinetic_energy_and_motion": "Nb 87%"}, {"frequency_cm-1": 587, "symmetry": "Ag", "area_percent_of_strongest": 48, "kinetic_energy_and_motion": "O 88%; stretches Nb–O"}, {"frequency_cm-1": 635, "symmetry": "Ag", "area_percent_of_strongest": 45, "kinetic_energy_and_motion": "O 97%; stretches Nb–O"}, {"frequency_cm-1": 777, "symmetry": "Bg", "area_percent_of_strongest": 100, "kinetic_energy_and_motion": "O 99%; stretches Nb–O"}], "other_lines_cm-1": [73, 95, 98, 100, 124, 148, 150, 171, 197, 210, 218], "optical_modes_by_where_symmetry_allows_them": {"Raman": "18Ag + 18Bg + 18Eg", "infrared": "17Au + 17Eu", "neither Raman nor infrared": "18Bu"}, "mean_electronic_permittivity": 9.74}, "measured": ["Measured: electronic permittivity 7.2 (low-temperature phase (distorted rutile), in the basal plane, 298 K, IR reflectance oscillator fit)."], "ground_state": {"method": "r²SCAN", "program": "dft", "energy_above_hull_meV_per_atom": 0, "magnetic_order": "none"}, "notes_on_the_results": {"notes": ["Of the 54 lines, 9 are described in full, and 34 of the highest aren't listed at all. What is described has about 80% of the area, and takes in the 8 strongest.", "With a least direct gap of only 0.79 eV in r²SCAN, the Raman strengths are rough, and in our test a gap of 1.2 eV gave ZnO the wrong strongest line. They grow fast as a gap narrows, so any error in the gap shows in them, and a laser of 2.33 eV that is near the real gap, or above it, gives other strengths, by resonance.", "A separate calculation of its harmonic spectrum, by frozen waves, found no imaginary mode at its own wavevectors.", "The remaining notes are on the crystal's structure and ground state.", "At its size, the gap in r²SCAN is typically 20 to 40% too narrow, by our tests, and can be under half the real one."]}, "run_times": {"this_property": ["r²SCAN DFPT Γ-point phonons, permittivity and Born charges with their ground state (48 atoms, 81 k-points, 160-point k-mesh for the field's response in a reduced basis): 36 min on 32 vCPUs (AMD EPYC).", "r²SCAN DFPT Raman tensors and χ⁽²⁾ with their ground state (48 atoms, 24 k-points, 128-point k-mesh for the field's response in a reduced basis): 2.4 h on 32 vCPUs (AMD EPYC).", "Together these used 96 vCPU-hours."]}}